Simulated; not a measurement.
{"material": "ZnO/Mg₀.₁₈₇₅Zn₀.₈₁₂₅O on ZnO(0001)", "family": "junctions of wurtzite nitrides and oxides", "design": {"substrate": "ZnO", "face": "0001", "first": "ZnO", "second": "Mg0.1875Zn0.8125O"}, "junction": "ZnO/Mg₀.₁₈₇₅Zn₀.₈₁₂₅O on ZnO(0001)", "substrate": "ZnO", "face": "0001", "method": "VASP. Each layer is strained to the substrate's lattice and relaxed in r²SCAN+rVV10. Its band edges are HSE06's, plus the shift that spin–orbit coupling gives the valence edge in r²SCAN. A superlattice of the two, relaxed in r²SCAN, lines them up. An alloy's conduction edge is the centre of its lowest unfolded valley.", "check_against_measurements": {"summary": "Against ten measured wurtzite junctions, all with GaN or ZnO as one side, changes in the barrier for holes were worse than predicting none. That comes from ScAlN on GaN, which missed a second-hand value (Jin et al., 2020, as quoted by Lonergan et al., 2026) by 0.79 eV. Our DFT code gives the same barrier within 0.01, and the cause is unchecked. Scandium was left out of these rules after that was seen. The other nine missed by 0.07 on average, where their measured barriers average only 0.11 and none is over 0.25, so they miss the bar too. Of four barriers for electrons, two came out at about half the measured value, and one at over twice it. Larger barriers are unchecked, and the gaps weren't scored.", "properties": {"barrier for electrons": {"bar": "missed, with only four measured junctions against the six needed, which were 0.18 eV off on barriers that average 0.33", "least_change_taken_as_resolved": "0.35 eV"}, "barrier for holes": {"bar": "missed, with an error in a change of 0.25 eV, or 0.09 without one junction with scandium, where predicting no change has 0.17 and the bar is half of that", "least_change_taken_as_resolved": "0.35 eV"}}, "failed": {"barrier for holes, counting one junction with scandium, which was then left out of the family": "an error in a change of 0.25 eV, against a bar of 0.09 and 0.17 for predicting no change"}}, "limits": "The atoms are at rest and the interfaces abrupt. Each layer is taken as coherent and uniform, whether or not it could be grown so. This method's gaps are mostly too small, by up to about 0.3 eV in cubic III–V compounds, 0.5 in cubic II–VI ones and 0.9 in ZnO, so it can close a narrow gap that is really open. On this polar face the layers' polarisation gives them fields. The barriers are the steps at the interfaces, without those. An alloy's small cell can split its top valence bands without any strain, which lifts its valence edge. The small cell also mixes the valleys, so the conduction edge can lie 0.3 eV above the cell's lowest level, and is then uncertain by about 0.1. The line-up is the mean over two cuts of the alloy's cell, of which the first is shown.", "definition": "A barrier is the step in energy that a carrier meets in passing from the first layer into the second, as the mean of the superlattice's two interfaces. For electrons it is the second layer's conduction edge less the first's, and for holes the first layer's valence edge less the second's.", "barriers_eV": {"HSE06": {"electrons": 0.244, "holes": 0.143}, "HSE06 with spin–orbit coupling": {"electrons": 0.244, "holes": 0.141}}, "alignment_as_calculated": "of type I, with both carriers in the first layer, though its smaller barrier is near enough to zero for the method's error to change the type", "fields_along_0001_in_the_superlattices_layers_MV_per_cm": [-0.5, 0.6], "first_layer": {"material": "ZnO", "cell": "four atoms", "unstrained_a_by_Vegards_law_A": 3.228, "mean_strain_in_plane_percent": 0.0, "strain_along_growth_axis_percent": -0.02, "mean_tensile_stress_in_plane_GPa": -0.1, "mean_bond_lengths_A": {"Zn–O": 1.97}, "band_gap_eV": {"HSE06": 2.491, "HSE06 with spin–orbit coupling": 2.472}, "HSE06_valleys_above_conduction_edge_eV": {"Γ": [-0.0], "U": [4.82, 4.82, 4.82], "M": [5.35, 5.35, 5.35], "K": [6.86]}, "r2SCAN_splitting_of_top_two_valence_bands_eV": 0.036, "structure_before_relaxing": {"cell_A": [[3.228, 0.0, 0.0], [-1.614, 2.796, 0.0], [0.0, 0.0, 5.214]], "symbols": ["Zn", "O", "Zn", "O"], "positions_A": [[0.0, 1.864, 1.304], [0.0, 1.864, 3.259], [1.614, 0.932, 3.91], [1.614, 0.932, 0.652]]}, "structure_after_relaxing": {"cell_A": [[3.228, 0.0, 0.0], [-1.614, 2.796, 0.0], [0.0, 0.0, 5.213]], "symbols": ["Zn", "O", "Zn", "O"], "positions_A": [[0.0, 1.864, 1.293], [-0.0, 1.864, 3.268], [1.614, 0.932, 3.899], [1.614, 0.932, 0.662]]}}, "second_layer": {"material": "Mg0.1875Zn0.8125O", "cell": "one special quasirandom structure of 32 atoms", "unstrained_a_by_Vegards_law_A": 3.229, "mean_strain_in_plane_percent": -0.03, "strain_along_growth_axis_percent": -0.24, "mean_tensile_stress_in_plane_GPa": -0.6, "mean_bond_lengths_A": {"Mg–O": 1.957, "Zn–O": 1.97}, "band_gap_eV": {"HSE06": 2.879, "HSE06 with spin–orbit coupling": 2.857}, "HSE06_valleys_above_conduction_edge_eV": {"Γ": [0.0], "U": [4.62, 4.6, 4.62], "M": [5.2, 5.18, 5.2], "K": [6.39]}, "r2SCAN_splitting_of_top_two_valence_bands_by_strain_and_the_cells_low_symmetry_eV": 0.035, "structure_before_relaxing": {"cell_A": [[6.456, 0.0, 0.0], [-3.228, 5.591, 0.0], [0.0, 0.0, 10.424]], "symbols": ["Mg", "O", "Zn", "O", "Zn", "O", "Zn", "O", "Zn", "O", "Zn", "O", "Zn", "O", "Zn", "O", "Mg", "O", "Zn", "O", "Zn", "O", "Zn", "O", "Zn", "O", "Mg", "O", "Zn", "O", "Zn", "O"], "positions_A": [[0.0, 1.864, 1.303], [0.0, 1.864, 3.257], [1.614, 0.932, 3.909], [1.614, 0.932, 0.652], [0.0, 1.864, 6.515], [0.0, 1.864, 8.469], [1.614, 0.932, 9.121], [1.614, 0.932, 5.863], [-1.614, 4.659, 1.303], [-1.614, 4.659, 3.257], [0.0, 3.727, 3.909], [0.0, 3.727, 0.652], [-1.614, 4.659, 6.515], [-1.614, 4.659, 8.469], [0.0, 3.727, 9.121], [0.0, 3.727, 5.863], [3.228, 1.864, 1.303], [3.228, 1.864, 3.257], [4.842, 0.932, 3.909], [4.842, 0.932, 0.652], [3.228, 1.864, 6.515], [3.228, 1.864, 8.469], [4.842, 0.932, 9.121], [4.842, 0.932, 5.863], [1.614, 4.659, 1.303], [1.614, 4.659, 3.257], [3.228, 3.727, 3.909], [3.228, 3.727, 0.652], [1.614, 4.659, 6.515], [1.614, 4.659, 8.469], [3.228, 3.727, 9.121], [3.228, 3.727, 5.863]]}, "structure_after_relaxing": {"cell_A": [[6.456, 0.0, 0.0], [-3.228, 5.591, 0.0], [0.0, 0.0, 10.397]], "symbols": ["Mg", "O", "Zn", "O", "Zn", "O", "Zn", "O", "Zn", "O", "Zn", "O", "Zn", "O", "Zn", "O", "Mg", "O", "Zn", "O", "Zn", "O", "Zn", "O", "Zn", "O", "Mg", "O", "Zn", "O", "Zn", "O"], "positions_A": [[0.0, 1.86, 1.274], [-0.0, 1.865, 3.244], [1.625, 0.941, 3.885], [1.613, 0.946, 0.667], [0.0, 1.858, 6.488], [0.0, 1.858, 8.468], [1.613, 0.917, 9.091], [1.617, 0.929, 5.864], [-1.607, 4.677, 1.285], [-1.62, 4.662, 3.267], [-0.0, 3.732, 3.881], [0.0, 3.722, 0.667], [-1.619, 4.651, 6.484], [-1.616, 4.65, 8.459], [-0.0, 3.727, 9.089], [0.0, 3.722, 5.862], [3.228, 1.856, 1.27], [3.228, 1.88, 3.237], [4.831, 0.941, 3.885], [4.843, 0.946, 0.667], [3.228, 1.868, 6.499], [3.228, 1.861, 8.476], [4.843, 0.917, 9.091], [4.839, 0.929, 5.864], [1.608, 4.677, 1.285], [1.62, 4.662, 3.267], [3.228, 3.728, 3.875], [3.228, 3.724, 0.683], [1.619, 4.651, 6.484], [1.616, 4.65, 8.459], [3.228, 3.73, 9.103], [3.228, 3.721, 5.84]]}}, "superlattice_before_relaxing": {"cell_A": [[6.456, 0.0, 0.0], [-3.228, 5.591, 0.0], [0.0, 0.0, 31.235]], "symbols": ["Zn", "O", "Zn", "O", "Zn", "O", "Zn", "O", "Zn", "O", "Zn", "O", "Zn", "O", "Zn", "O", "Zn", "O", "Zn", "O", "Zn", "O", "Zn", "O", "Zn", "O", "Zn", "O", "Zn", "O", "Zn", "O", "Zn", "O", "Zn", "O", "Zn", "O", "Zn", "O", "Zn", "O", "Zn", "O", "Zn", "O", "Zn", "O", "Mg", "O", "Zn", "O", "Zn", "O", "Zn", "O", "Zn", "O", "Zn", "O", "Zn", "O", "Zn", "O", "Mg", "O", "Zn", "O", "Zn", "O", "Zn", "O", "Zn", "O", "Mg", "O", "Zn", "O", "Zn", "O", "Mg", "O", "Zn", "O", "Zn", "O", "Zn", "O", "Mg", "O", "Zn", "O", "Zn", "O", "Mg", "O"], "positions_A": [[0.0, 1.864, 1.293], [-0.0, 1.864, 3.268], [1.614, 0.932, 3.899], [1.614, 0.932, 0.662], [0.0, 1.864, 6.506], [-0.0, 1.864, 8.481], [1.614, 0.932, 9.112], [1.614, 0.932, 5.875], [0.0, 1.864, 11.719], [-0.0, 1.864, 13.694], [1.614, 0.932, 14.325], [1.614, 0.932, 11.088], [-1.614, 4.659, 1.293], [-1.614, 4.659, 3.268], [-0.0, 3.727, 3.899], [0.0, 3.727, 0.662], [-1.614, 4.659, 6.506], [-1.614, 4.659, 8.481], [-0.0, 3.727, 9.112], [0.0, 3.727, 5.875], [-1.614, 4.659, 11.719], [-1.614, 4.659, 13.694], [-0.0, 3.727, 14.325], [0.0, 3.727, 11.088], [3.228, 1.864, 1.293], [3.228, 1.864, 3.268], [4.842, 0.932, 3.899], [4.842, 0.932, 0.662], [3.228, 1.864, 6.506], [3.228, 1.864, 8.481], [4.842, 0.932, 9.112], [4.842, 0.932, 5.875], [3.228, 1.864, 11.719], [3.228, 1.864, 13.694], [4.842, 0.932, 14.325], [4.842, 0.932, 11.088], [1.614, 4.659, 1.293], [1.614, 4.659, 3.268], [3.228, 3.727, 3.899], [3.228, 3.727, 0.662], [1.614, 4.659, 6.506], [1.614, 4.659, 8.481], [3.228, 3.727, 9.112], [3.228, 3.727, 5.875], [1.614, 4.659, 11.719], [1.614, 4.659, 13.694], [3.228, 3.727, 14.325], [3.228, 3.727, 11.088], [0.0, 1.86, 16.913], [-0.0, 1.865, 18.883], [1.625, 0.941, 19.524], [1.613, 0.946, 16.306], [0.0, 1.858, 22.127], [0.0, 1.858, 24.107], [1.613, 0.917, 24.729], [1.617, 0.929, 21.503], [-1.607, 4.677, 16.924], [-1.62, 4.662, 18.906], [-0.0, 3.732, 19.52], [0.0, 3.722, 16.306], [-1.619, 4.651, 22.123], [-1.616, 4.65, 24.098], [-0.0, 3.727, 24.728], [0.0, 3.722, 21.501], [3.228, 1.856, 16.909], [3.228, 1.88, 18.876], [4.831, 0.941, 19.524], [4.843, 0.946, 16.306], [3.228, 1.868, 22.138], [3.228, 1.861, 24.115], [4.843, 0.917, 24.729], [4.839, 0.929, 21.503], [1.608, 4.677, 16.924], [1.62, 4.662, 18.906], [3.228, 3.728, 19.514], [3.228, 3.724, 16.322], [1.619, 4.651, 22.123], [1.616, 4.65, 24.098], [3.228, 3.73, 24.742], [3.228, 3.721, 21.479], [0.0, 1.86, 27.311], [-0.0, 1.865, 29.28], [1.625, 0.941, 29.922], [1.613, 0.946, 26.704], [-1.607, 4.677, 27.322], [-1.62, 4.662, 29.303], [-0.0, 3.732, 29.918], [0.0, 3.722, 26.704], [3.228, 1.856, 27.306], [3.228, 1.88, 29.273], [4.831, 0.941, 29.922], [4.843, 0.946, 26.704], [1.608, 4.677, 27.322], [1.62, 4.662, 29.303], [3.228, 3.728, 29.912], [3.228, 3.724, 26.719]]}, "superlattice_after_relaxing": {"cell_A": [[6.456, 0.0, 0.0], [-3.228, 5.591, 0.0], [0.0, 0.0, 31.235]], "symbols": ["Zn", "O", "Zn", "O", "Zn", "O", "Zn", "O", "Zn", "O", "Zn", "O", "Zn", "O", "Zn", "O", "Zn", "O", "Zn", "O", "Zn", "O", "Zn", "O", "Zn", "O", "Zn", "O", "Zn", "O", "Zn", "O", "Zn", "O", "Zn", "O", "Zn", "O", "Zn", "O", "Zn", "O", "Zn", "O", "Zn", "O", "Zn", "O", "Mg", "O", "Zn", "O", "Zn", "O", "Zn", "O", "Zn", "O", "Zn", "O", "Zn", "O", "Zn", "O", "Mg", "O", "Zn", "O", "Zn", "O", "Zn", "O", "Zn", "O", "Mg", "O", "Zn", "O", "Zn", "O", "Mg", "O", "Zn", "O", "Zn", "O", "Zn", "O", "Mg", "O", "Zn", "O", "Zn", "O", "Mg", "O"], "positions_A": [[0.0, 1.868, 1.285], [-0.0, 1.865, 3.262], [1.614, 0.933, 3.892], [1.616, 0.937, 0.658], [0.0, 1.864, 6.501], [-0.0, 1.863, 8.481], [1.614, 0.932, 9.115], [1.614, 0.932, 5.871], [-0.0, 1.866, 11.73], [-0.0, 1.87, 13.712], [1.613, 0.93, 14.34], [1.614, 0.935, 11.097], [-1.619, 4.661, 1.286], [-1.614, 4.661, 3.263], [-0.0, 3.729, 3.892], [0.0, 3.732, 0.658], [-1.614, 4.659, 6.501], [-1.614, 4.66, 8.481], [-0.0, 3.727, 9.113], [-0.0, 3.727, 5.87], [-1.615, 4.661, 11.725], [-1.616, 4.662, 13.704], [-0.0, 3.738, 14.34], [-0.0, 3.728, 11.094], [3.228, 1.876, 1.289], [3.228, 1.867, 3.265], [4.842, 0.933, 3.892], [4.84, 0.937, 0.658], [3.228, 1.864, 6.501], [3.228, 1.863, 8.481], [4.842, 0.932, 9.115], [4.842, 0.932, 5.871], [3.228, 1.866, 11.734], [3.228, 1.87, 13.716], [4.843, 0.93, 14.34], [4.841, 0.935, 11.097], [1.619, 4.661, 1.286], [1.614, 4.661, 3.263], [3.228, 3.73, 3.893], [3.228, 3.732, 0.638], [1.614, 4.659, 6.501], [1.614, 4.66, 8.481], [3.228, 3.727, 9.113], [3.228, 3.728, 5.872], [1.614, 4.661, 11.725], [1.615, 4.662, 13.704], [3.228, 3.738, 14.347], [3.228, 3.727, 11.094], [-0.0, 1.861, 16.92], [-0.0, 1.866, 18.881], [1.627, 0.943, 19.52], [1.612, 0.953, 16.313], [0.0, 1.851, 22.122], [0.0, 1.848, 24.103], [1.613, 0.909, 24.73], [1.619, 0.924, 21.499], [-1.611, 4.679, 16.922], [-1.625, 4.663, 18.904], [-0.0, 3.735, 19.513], [-0.0, 3.721, 16.314], [-1.619, 4.645, 22.119], [-1.617, 4.642, 24.096], [0.0, 3.717, 24.726], [0.0, 3.716, 21.494], [3.228, 1.854, 16.914], [3.228, 1.888, 18.874], [4.829, 0.943, 19.52], [4.844, 0.953, 16.313], [3.228, 1.864, 22.141], [3.228, 1.854, 24.117], [4.844, 0.909, 24.73], [4.837, 0.924, 21.499], [1.61, 4.679, 16.922], [1.624, 4.663, 18.904], [3.228, 3.732, 19.516], [3.228, 3.719, 16.324], [1.619, 4.645, 22.119], [1.617, 4.642, 24.096], [3.228, 3.722, 24.748], [3.228, 3.716, 21.475], [0.0, 1.853, 27.311], [0.0, 1.87, 29.271], [1.624, 0.944, 29.915], [1.613, 0.943, 26.705], [-1.607, 4.67, 27.319], [-1.624, 4.663, 29.3], [0.0, 3.736, 29.913], [0.0, 3.711, 26.702], [3.228, 1.845, 27.311], [3.228, 1.888, 29.271], [4.832, 0.944, 29.916], [4.843, 0.943, 26.705], [1.608, 4.67, 27.319], [1.625, 4.663, 29.3], [3.228, 3.733, 29.913], [3.228, 3.711, 26.723]]}, "run_times": ["r²SCAN+rVV10 relaxation of a strained layer in VASP, 2 runs (4 to 32 atoms): 170 to 894 s each on 16 vCPUs (AMD EPYC, Intel Xeon).", "r²SCAN and HSE06 levels of a strained layer in VASP, 2 runs (4 to 32 atoms): 267 to 2,107 s each on 16 vCPUs (AMD EPYC, Intel Xeon).", "r²SCAN levels of a strained layer, without and with spin–orbit coupling, in VASP, 2 runs (4 to 32 atoms): 101 to 1,040 s each on 16 vCPUs (AMD EPYC).", "r²SCAN relaxation of the superlattice in VASP, 2 runs (96 atoms): 1,010 to 1,026 s each on 60 vCPUs (Intel Xeon)."]}